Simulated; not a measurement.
{"formula": "SrMoO3", "space_group": "C2/m", "property": "core-level shift in X-ray photoemission", "of": {"line": "O 1s", "reference": "IrO₂, in space group 136"}, "method": {"name": "r²SCAN without a U or spin–orbit coupling, with a core electron lifted to the Fermi level on one atom in a supercell of 40 atoms, and the valence electrons relaxed (ΔSCF). Our own script subtracts the reference crystal's result", "program": "VASP 6.6.1", "known_error": "Our only tests on magnets were ten lines of Fe, Co, Ni, NiO, Co₃Sn₂S₂, CuBi₂O₄ and VN (to which r²SCAN gives moments), of which divalent Cu's lay 1.5 eV below the measured one, and the others from 0.7 below to 0.4 above, while in ionic oxides without moments most lines were about 1 eV too high."}, "notes": ["The spins were started in the crystal's antiferromagnetic order, but without its U. The reference, IrO₂, is calculated with no moments allowed, so any shift includes what the moments themselves do.", "A positive shift is a higher binding energy than the reference's. The initial-state part is from the level's depth in the ground state, and the screening part is positive where the hole is screened less well than in the reference. Satellites, vibrations and surfaces are left out.", "The level's depth is from the crystal's own cell, and the screening part from two runs of the supercell with the same settings, with the hole and without. There the hole's atom is a species of its own, and the others may have softer PAW files.", "The reference was calculated at its measured structure.", "The remaining notes are on the crystal's structure and ground state.", "The gap in r²SCAN+U may be too narrow, but a U on Mo or W can also open a gap in a crystal that is really a metal.", "r²SCAN+U can choose the wrong magnetic order, or give one to a crystal that really has none.", "With a U, an order of the d orbitals can distort a crystal far more than it really does."], "caution": "Some of these results are doubtful; see the notes after them.", "structure": {"cell": {"a": 7.874, "b": 8.086, "c": 5.596, "beta": 133.94}, "sites": [["Sr", "4i", 0.2489, 0, 0.4986], ["Mo", "4e", 0.25, 0.25, 0], ["O", "4g", 0, 0.2223, 0], ["O", "4h", 0, 0.2142, 0.5], ["O", "4i", 0.3062, 0, 0.0582]], "relaxed_in": "r²SCAN+U (U = 2.7 eV on Mo)", "starting_structure": "a calculated one from the Materials Project"}, "values": {"binding_energy_shift_eV": null, "counted_from": "the Fermi level", "reference_counted_from": "the Fermi level"}, "ground_state": {"method": "r²SCAN+U", "program": "our DFT code", "energy_above_hull_meV_per_atom": 9, "magnetic_order": "antiferromagnetic"}, "notes_on_the_results": {"notes": ["Without any hole, VASP's electrons ended with no gap, and so not in the crystal's own state. These numbers are that other state's, and aren't counted as this crystal's values.", "These are the figures that aren't counted. O1: 530.26 eV, which is 0.26 higher than in IrO₂: −0.14 from the level's depth in the ground state, and +0.40 from the screening of the hole. O2: 529.86 eV, which is 0.14 lower than in IrO₂: −0.56 from the level's depth in the ground state, and +0.42 from the screening of the hole. O3: 529.84 eV, which is 0.16 lower than in IrO₂: −0.60 from the level's depth in the ground state, and +0.43 from the screening of the hole. Their mean over the atoms is 529.99 eV, which is 0.01 lower than in IrO₂: −0.43 from the level's depth in the ground state, and +0.42 from the screening of the hole.", "Its ground state has a gap, but any that it has in VASP's r²SCAN is too narrow to be told from none on this mesh, so it is treated as a metal.", "The remaining notes are on the crystal's structure and ground state.", "The crystal's relaxation began in space group Imma with 10 atoms in the primitive cell, and didn't keep that symmetry.", "The crystal lies 9 meV per atom above another structure of this formula, one from the Materials Project in space group P-1.", "Against the structure on which the magnetic orders were first compared, the lowest one's relaxation strains the crystal by up to 1.3% and shifts atoms by up to 0.09 Å."]}, "run_times": {"this_property": ["VASP, r²SCAN ground state with its core levels, 2 runs: 61 s (6 atoms, 1,408 k-points) and 8.0 min (20 atoms, 150 k-points, spin-polarised) on 16 vCPUs (AMD EPYC).", "VASP, r²SCAN ΔSCF core-level binding energy from a ground state and a core-hole run, 4 runs: from 15 min (48 atoms, 75 k-points) to 23 min (40 atoms, 48 k-points, spin-polarised) on 16 vCPUs, summing to 78 min.", "Together these used 23 vCPU-hours.", "Its runs, timed or not, include those on its reference."]}}